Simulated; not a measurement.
{"formula": "InAs", "space_group": "P6_3mc", "property": "point defect", "of": {"defect": "O on As's site"}, "method": {"name": "DD-RSH-CAM supercell at one k-point, with the atoms held where r²SCAN+rVV10 left them after a search in PBEsol, and corrected for its size", "program": "VASP 6.6.1, with our DFT code for the band gap and the permittivities, and pydefect 0.10.1 for the correction", "known_error": "Seventeen donors' levels were 0.19 eV from measured ones on average, but the six deeper than 0.1 eV were 0.4 off and the worst 1.7."}, "notes": ["Those differ slightly, which adds to the error of any difference between the runs, and can by itself fail a check.", "Charges from +1 to −1 were calculated, in a supercell of 48 atoms whose images lie 11.1 Å apart. There, at one mean-value k-point, away from Γ, VASP relaxed eight defect structures with PBEsol, and then, with r²SCAN+rVV10, the best at each charge that the defect held. A relaxation stops, often at its first step in the second functional, once it is predicted to gain under 4 meV more in the first or 8 meV in the second, and that gain is counted. One that runs out of steps may have up to 50 meV left. The size correction (after Kumagai and Oba) uses a static permittivity of 13.1 to 14.5 by axis, from our DFT code's perturbation theory with r²SCAN. That functional gives this crystal a direct gap of only 0.21 eV, so the permittivity is a rough one, from a coarse k-mesh that avoids the points of high symmetry.", "A shallow level's depth isn't the hybrid's own, since the model takes its mass and permittivity from the study in r²SCAN."], "caution": "Some of these results are doubtful; see the notes after them.", "structure": {"cell": {"a": 4.291, "c": 7.054}, "sites": [["In", "2b", "1/3", "2/3", 0], ["As", "2b", "1/3", "2/3", 0.3743]], "relaxed_in": "r²SCAN+rVV10", "starting_structure": "a calculated one from the Open Quantum Materials Database"}, "values": {"host_band_gap_eV": 0.56, "stable_charges": [1, 0], "transition_levels": [{"charges": "+1/0", "above_valence_band_eV": 0.56, "below_conduction_band_eV": 0.0, "kind": "shallow donor"}]}, "ground_state": {"method": "r²SCAN+rVV10", "program": "our DFT code", "energy_above_hull_meV_per_atom": 7, "magnetic_order": "none"}, "notes_on_the_results": {"notes": ["VASP then ran DD-RSH-CAM on two of the defect's structures and on the perfect cell, with the atoms held. Those are the states that were stable in r²SCAN or might become so, and the hybrid hasn't tested any other charge. The valence-band top is the perfect cell's highest level, moved by r²SCAN's step from its k-point to the true top, and the gap of 0.6 eV is DD-RSH-CAM's by our DFT code. DD-RSH-CAM's share of exact exchange falls from 100% at short range to 8% at long range, which is the inverse of the crystal's electronic permittivity, and is half way between at 0.4 Å.", "As the Fermi level rises through the gap, the defect's charge goes from +1 to 0. (+1/0) is shallow: no deeper state of its electron was found, and a hydrogen-like model with a calculated band mass of 0.05 free-electron masses binds it by under 0.01 eV. No negative state was found to be stable in the gap.", "Counting from the valence-band top, the study from r²SCAN+rVV10's energies, in HSE06's gap of 0.5 eV, has (+1/0) shallow, under 0.01 eV from the conduction-band bottom by a hydrogen-like model.", "At a charge of +1, it has 4 In at 2.34 Å, where As had 4 In at 2.63 Å.", "With so narrow a gap in r²SCAN the bands are far from parabolic, so the band mass is rough, and so is a shallow level's depth. Only the nearest neighbours are listed, so longer bonds may be left out.", "The remaining notes are on the crystal's structure and ground state.", "The crystal lies 7 meV per atom above another structure of this formula, a measured one (COD 1537448) in space group F-43m.", "In r²SCAN+rVV10, a gap as narrow as this crystal's is often half the real one, or less."]}, "run_times": {"this_property": ["Our DFT code, r²SCAN DFPT permittivity and Born charges with their ground state (4 atoms, 486 k-points, 1,568-point k-mesh for the density and further k-points of its own for the field's response): 95 s on 4 vCPUs (AMD EPYC).", "Our DFT code, RPA@r²SCAN dielectric matrix at one q-point with its ground state (4 atoms, 2×2×2 k-mesh, 1,010 empty bands, 150 eV screening cutoff): 9 s on 16 vCPUs (AMD EPYC).", "Our DFT code, DD-RSH-CAM single point (4 atoms, 196 k-points): 25 s on 16 vCPUs (AMD EPYC).", "Our DFT code, DD-RSH-CAM's screened stand-in single point with band energies (4 atoms, 196 k-points, bands at 3 k-points): 36 s on 16 vCPUs (AMD EPYC).", "Our DFT code, r²SCAN single point, 2 runs (4 atoms): 6 s (108 k-points) and 10 s (486 k-points) on 4 vCPUs (Intel Xeon).", "Our DFT code, r²SCAN single point with band energies, 3 runs (4 atoms): from 6 s (245 k-points, bands at 3 k-points) to 14 s (245 k-points, bands at 112 k-points) on 4 vCPUs, summing to 28 s.", "Our DFT code, HSE06 single point (4 atoms, 196 k-points): 16 s on 16 vCPUs (AMD EPYC).", "Our DFT code, HSE06 single point with band energies (4 atoms, 196 k-points, bands at 3 k-points): 43 s on 16 vCPUs (AMD EPYC).", "Our DFT code, r²SCAN DFPT permittivity and Born charges with their ground state (4 atoms, 75 k-points): 95 s on 4 vCPUs (AMD EPYC).", "Our DFT code, r²SCAN DFPT Γ-point phonons with their ground state (4 atoms, 75 k-points): 3.8 min on 4 vCPUs (AMD EPYC).", "pydefect, finite-size charge corrections, 9 runs: 2 s each on 4 vCPUs, summing to 18 s.", "Its runs, timed or not, include those on the perfect crystal, and the semilocal search for the defect's structures."]}}